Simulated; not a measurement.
{"formula": "Cs2HgSeBr6", "space_group": "I4/mmm", "property": "band gap", "method": {"name": "HSE06, without phonons or spin–orbit coupling, but for the values that name the coupling", "program": "dft", "known_error": "In our tests on 150 semiconductors to which it gave 1 to 4 eV, HSE06 missed the measured gap by 0.3 eV on average, and was up to about 1 eV too narrow in ionic ones."}, "notes": ["HSE06's band edges were sought on its k-mesh, at points where the ground state's bands lie at or near their edges, and where its own levels pointed to a narrower gap. So a place that symmetry doesn't fix is usually taken from those bands, and is only rough.", "The change that spin–orbit coupling makes to the gap is from HSE06 made self-consistent with it.", "Coordinates of k are in the reciprocal axes of the conventional cell."], "values": {"band_gap_eV": 1.86, "gap_type": "indirect", "valence_top_at": "zone-boundary point k = (0, 0, 1)", "conduction_bottom_at": "near k = (0.46, 0, 0)", "least_direct_gap_eV": 1.94, "least_direct_gap_at": "near k = (0.57, 0, 0)", "band_gap_with_spin_orbit_eV": 1.87, "least_direct_gap_with_spin_orbit_eV": 1.95}, "structure": {"cell": {"a": 7.908, "c": 11.422}, "sites": [["Cs", "4d", 0, 0.5, 0.25], ["Hg", "2a", 0, 0, 0], ["Se", "2b", 0, 0, 0.5], ["Br", "4e", 0, 0, 0.2186], ["Br", "8h", 0.269, 0.269, 0]], "relaxed_in": "r²SCAN+rVV10", "starting_structure": "a calculated one from the Alexandria database"}, "ground_state": {"method": "r²SCAN+rVV10", "program": "dft", "energy_above_hull_meV_per_atom": 41, "band_gap_eV": 1.22, "band_gap_with_spin_orbit_eV": 1.23, "magnetic_order": "none"}, "run_times": {"this_property": ["HSE06 single point with band energies, 2 runs (10 atoms): 9 s (16 k-points, bands at 3 k-points) and 39 s (75 k-points, bands at 5 k-points) on 16 vCPUs (Intel Xeon).", "HSE06+SOC single point with band energies (10 atoms, 16 k-points, bands at 3 k-points): 1.7 min on 16 vCPUs (Intel Xeon).", "Together these used 41 vCPU-minutes."]}}